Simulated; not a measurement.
{"material": "amorphous SiO₂/largely crystalline HfO₂ with an oxide layer of 50% Dy and 50% Pr", "family": "dipole layers between amorphous silica and largely crystalline hafnia", "design": {"dopant": "Pr", "codopant": "Dy", "share": 50}, "added_cations_1e14_per_cm2": {"Dy": 3.63, "Pr": 3.63}, "method": "Learned potentials made this structure. NEP89 quenched the two films, and PET-MAD relaxed them, and then, with every mass set to 25 u, melted the middle of the stack at 5000 K, held it at 3200 K for 4.5 ps, cooled it to 1400 K in 9 ps and then to 100 K, and relaxed it. r²SCAN in our DFT code at 500 eV (PAW, Γ point, dipole correction) then relaxed it for up to 12 steps, towards 0.12 eV/Å. Atoms tagged 0 stayed where the potentials put them, and those tagged 2 moved as one body. The undoped stacks' and crystalline oxides' values were calculated beforehand in our DFT code, with the same PAW files. A threshold shift is the vacuum step of a blank, which is the same stack with a layer of HfO₂, less this stack's. The learned potential is poor for open 4f shells, so it melted Y in place of Dy, and only the DFT relaxation tells the two apart. There Dy is trivalent, with its 4f electrons held in the core, so their levels are left out of the gap. The learned potential is poor for open 4f shells, so it melted La in place of Pr, and only the DFT relaxation tells the two apart. There Pr is trivalent, with its 4f electrons held in the core, so their levels are left out of the gap.", "check_against_measurements": "This method missed its check: for six elements, differences between mean shifts were 0.32 V off, where 0.25 was allowed and predicting no change gives 0.44. That supports a large change's direction, and not its size. The other quantities are unchecked. Measured with Dy alone, in other stacks: about −0.25 V from a 1 nm cap, of which an unknown share reached the interface (Van Elshocht et al., Journal of Vacuum Science and Technology B 27, 209, 2009). No measured shift was compared for Pr.", "limits": "There is no silicon channel, gate metal or fixed charge, and the layer was put at the interface by hand. The potentials have no explicit long-range electrostatics. PET-MAD's energies favour large dipoles more than r²SCAN's do, so it probably exaggerates differences between layers. The slab's free faces can set its gap. The melt's height is fixed by an assumed volume for each oxide, which the added thickness mostly repeats.", "note": "This is one small glass. Its step scatters from glass to glass by 0.6 to 1.2 V, depending on the layer, so only the mean of many is a prediction. A state's shares are as our DFT code divides it among the atoms, and another division would give other shares.", "caution": "Some of these results are doubtful; see the notes after them.", "zero_of_the_shifts": "The blank only adds HfO₂ to HfO₂, which should shift nothing, yet its vacuum step lies 0.26 ± 0.05 V from that of the stack with no layer, for an unknown cause. So the zero of these shifts is unsure by about that much, and those from the blank were mostly more negative than the measured ones.", "threshold_shift_of_all_cells_V": {"mean": -0.549, "standard_error": 0.068, "cells": 128, "mean_from_the_stack_with_no_layer": -0.284}, "r2SCAN": {"vacuum_step_hafnia_less_silica_eV": -0.969, "slab_gap_eV": 4.531, "highest_filled_state_shares": {"O": 0.94, "Si": 0.0, "Hf": 0.04, "Pr": 0.0, "Dy": 0.02}, "lowest_empty_state_shares": {"O": 0.43, "Si": 0.0, "Hf": 0.56, "Pr": 0.0, "Dy": 0.0}, "threshold_shift_V": -0.691, "largest_force_left_eV_per_angstrom": 0.085, "dopants": {"Dy": {"effective_coordination_number": 5.61, "oxygen_bond_angstrom": 2.297, "share_of_its_oxygens_on_Si": 0.28, "share_of_its_oxygens_on_Hf": 0.78}, "Pr": {"effective_coordination_number": 4.82, "oxygen_bond_angstrom": 2.384, "share_of_its_oxygens_on_Si": 0.5, "share_of_its_oxygens_on_Hf": 0.6}}, "Si_O_Si_bridges": 40, "oxygens_on_one_Si": 16, "O_O_bonds": 0}, "structure_from_the_learned_potentials": {"cell_angstrom": [10.5, 10.5, 29.0], "elements": "O O O O O O Si O O O O Si O Si O O O O O O Si Si O O O Si O O Si Si O O Si O O O Si Si O O O Si O Si O Si O O O O O Si Si Si O O Si Si O Si O Si O Si O O O Si O O O Si O Hf Hf O O Hf O Hf Hf O O Hf O O Hf O O O O O Hf Hf Hf O O O O O O Hf O Hf O O O Hf O Hf O Hf Hf Hf O O Hf O O O O O O Hf O O O O O O O O Hf O O O Hf Hf O O Hf Hf O O O O O O O Pr O O O Pr O Pr O Dy Dy O O Dy Pr Dy", "tags": "01110010100100101010101110010100001011001011010001100111001001001101110112221122112222222111111122212222122211122111112121111222112112212122211111111111111111111111", "positions_angstrom": [[5.513, 0.102, 5.395], [9.632, 0.633, 9.682], [9.662, 6.481, 12.17], [1.498, 1.887, 15.106], [1.048, 9.253, 6.159], [4.401, 6.578, 8.283], [4.337, 3.452, 9.52], [0.268, 1.223, 5.354], [7.216, 2.743, 10.432], [9.171, 1.807, 7.34], [7.974, 6.078, 5.226], [7.33, 0.731, 13.235], [6.774, 4.021, 6.204], [9.333, 6.546, 7.968], [8.305, 0.143, 12.063], [2.059, 8.61, 8.472], [9.627, 8.807, 10.847], [5.366, 3.629, 8.286], [9.5, 6.508, 9.599], [2.837, 3.448, 8.846], [5.179, 7.618, 9.27], [8.251, 4.642, 6.004], [4.1, 6.852, 13.735], [3.989, 1.76, 14.913], [6.847, 10.114, 14.26], [6.03, 10.327, 8.409], [4.247, 4.987, 6.241], [6.398, 0.212, 9.919], [10.263, 1.562, 8.492], [2.391, 8.536, 10.026], [8.074, 7.434, 7.413], [4.642, 2.486, 5.987], [9.298, 1.867, 5.72], [9.106, 3.44, 5.282], [0.318, 0.381, 12.061], [2.879, 0.58, 5.894], [6.141, 1.612, 10.756], [0.462, 8.203, 15.775], [4.71, 0.629, 7.868], [7.489, 8.835, 5.299], [2.799, 0.176, 12.856], [4.408, 0.924, 6.278], [1.354, 7.482, 10.804], [1.869, 0.612, 11.62], [7.22, 0.104, 7.356], [9.327, 6.631, 13.786], [5.75, 8.758, 8.172], [9.016, 5.047, 7.394], [2.831, 7.26, 6.338], [2.001, 2.111, 11.052], [2.178, 10.05, 10.462], [1.318, 0.357, 6.274], [1.547, 7.996, 7.065], [1.617, 3.324, 9.989], [0.194, 7.306, 14.426], [1.528, 4.634, 10.889], [7.268, 7.373, 5.979], [4.265, 6.544, 6.661], [6.074, 1.288, 12.358], [5.257, 3.793, 6.673], [1.049, 0.831, 7.811], [2.836, 2.856, 15.28], [5.643, 7.14, 6.019], [7.098, 10.354, 5.744], [4.645, 2.055, 10.291], [3.928, 8.09, 10.29], [0.276, 7.023, 7.347], [9.576, 10.407, 11.128], [8.131, 1.876, 14.101], [0.255, 2.941, 9.189], [8.124, 0.929, 5.082], [10.209, 7.316, 10.858], [4.114, 7.812, 18.402], [0.436, 1.995, 23.487], [0.437, 7.25, 23.486], [5.689, 3.148, 23.909], [3.411, 10.36, 17.961], [2.239, 8.841, 18.489], [9.19, 8.4, 23.91], [9.187, 9.835, 22.382], [2.202, 3.444, 18.629], [9.245, 2.002, 19.895], [2.181, 8.398, 23.912], [7.436, 7.252, 23.491], [7.436, 0.746, 21.901], [3.936, 0.746, 21.899], [2.186, 4.584, 22.389], [5.687, 8.399, 23.918], [9.187, 5.958, 23.859], [5.734, 5.514, 20.03], [5.64, 1.043, 18.175], [1.969, 7.27, 19.725], [9.022, 8.918, 18.51], [2.817, 0.131, 14.785], [7.359, 0.987, 19.596], [9.473, 7.32, 19.702], [7.44, 3.472, 22.094], [3.936, 5.997, 21.904], [0.44, 5.989, 21.906], [3.671, 5.115, 18.063], [0.438, 3.463, 22.097], [3.936, 7.248, 23.49], [5.684, 0.708, 23.856], [2.185, 9.833, 22.38], [8.75, 3.027, 16.494], [0.436, 8.713, 22.087], [2.189, 5.956, 23.86], [5.688, 4.588, 22.385], [9.529, 8.125, 16.603], [3.956, 0.887, 19.701], [7.943, 7.398, 14.095], [5.686, 9.836, 22.386], [9.19, 4.586, 22.388], [7.622, 6.198, 19.732], [7.254, 7.809, 18.411], [2.028, 1.94, 19.951], [7.665, 3.807, 14.639], [5.688, 10.285, 20.271], [2.184, 3.145, 23.917], [9.085, 10.011, 20.236], [3.937, 3.471, 22.1], [0.397, 2.13, 17.988], [5.841, 7.522, 16.022], [3.846, 6.198, 19.687], [2.245, 4.803, 20.273], [9.185, 0.705, 23.854], [3.937, 8.72, 22.101], [0.436, 0.739, 21.902], [1.678, 7.653, 16.728], [9.168, 4.804, 20.284], [7.435, 5.998, 21.906], [0.491, 4.684, 18.325], [0.376, 0.847, 19.728], [9.187, 3.147, 23.914], [5.685, 5.957, 23.858], [4.16, 2.836, 19.341], [7.437, 2.002, 23.483], [0.445, 5.962, 19.86], [7.436, 8.72, 22.1], [2.185, 0.703, 23.853], [3.935, 1.998, 23.485], [9.169, 3.488, 18.443], [2.228, 9.957, 20.234], [0.4, 9.825, 18.257], [6.93, 4.523, 12.993], [8.032, 0.046, 17.87], [2.902, 4.29, 14.532], [6.299, 7.01, 10.213], [6.329, 4.539, 15.916], [7.166, 4.947, 10.827], [4.171, 9.344, 15.388], [9.104, 5.251, 14.661], [4.642, 4.596, 10.643], [3.705, 6.347, 15.951], [7.205, 2.909, 18.973], [9.899, 1.145, 16.001], [3.079, 3.04, 16.871], [7.694, 6.563, 16.355], [5.804, 8.266, 13.985], [8.078, 5.268, 18.048], [0.937, 9.706, 15.332], [5.474, 3.209, 17.688], [3.191, 5.317, 12.296], [5.42, 9.407, 17.384]]}, "structure_after_r2SCAN": {"cell_angstrom": [10.5, 10.5, 29.0], "elements": "O O O O O O Si O O O O Si O Si O O O O O O Si Si O O O Si O O Si Si O O Si O O O Si Si O O O Si O Si O Si O O O O O Si Si Si O O Si Si O Si O Si O Si O O O Si O O O Si O Hf Hf O O Hf O Hf Hf O O Hf O O Hf O O O O O Hf Hf Hf O O O O O O Hf O Hf O O O Hf O Hf O Hf Hf Hf O O Hf O O O O O O Hf O O O O O O O O Hf O O O Hf Hf O O Hf Hf O O O O O O O Pr O O O Pr O Pr O Dy Dy O O Dy Pr Dy", "tags": "01110010100100101010101110010100001011001011010001100111001001001101110112221122112222222111111122212222122211122111112121111222112112212122211111111111111111111111", "positions_angstrom": [[5.513, 0.102, 5.395], [9.614, 0.72, 9.723], [9.812, 6.591, 12.068], [1.631, 2.563, 14.762], [1.048, 9.253, 6.159], [4.401, 6.578, 8.283], [4.326, 3.444, 9.528], [0.268, 1.223, 5.354], [7.198, 2.676, 10.495], [9.171, 1.807, 7.34], [7.974, 6.078, 5.226], [7.445, 1.015, 13.329], [6.774, 4.021, 6.204], [9.333, 6.546, 7.968], [8.413, 0.244, 12.228], [2.059, 8.61, 8.472], [9.587, 8.899, 10.787], [5.366, 3.629, 8.286], [9.507, 6.573, 9.576], [2.837, 3.448, 8.846], [5.183, 7.634, 9.248], [8.251, 4.642, 6.004], [4.271, 7.455, 13.267], [4.108, 2.441, 14.452], [6.996, 10.576, 14.566], [6.03, 10.327, 8.409], [4.247, 4.987, 6.241], [6.359, 0.174, 9.94], [10.263, 1.562, 8.492], [2.432, 8.694, 9.998], [8.074, 7.434, 7.413], [4.642, 2.486, 5.987], [9.298, 1.867, 5.72], [9.106, 3.44, 5.282], [0.428, 0.376, 11.999], [2.879, 0.58, 5.894], [6.106, 1.572, 10.791], [0.584, 8.869, 15.347], [4.71, 0.629, 7.868], [7.489, 8.835, 5.299], [2.962, 0.484, 12.674], [4.408, 0.924, 6.278], [1.392, 7.672, 10.793], [1.924, 0.778, 11.505], [7.22, 0.104, 7.356], [9.427, 7.13, 13.551], [5.75, 8.758, 8.172], [9.016, 5.047, 7.394], [2.831, 7.26, 6.338], [1.881, 2.293, 11.008], [2.304, 10.234, 10.336], [1.318, 0.357, 6.274], [1.547, 7.996, 7.065], [1.562, 3.471, 9.911], [0.294, 7.933, 14.036], [1.492, 4.858, 10.672], [7.268, 7.373, 5.979], [4.265, 6.544, 6.661], [6.088, 1.141, 12.386], [5.257, 3.793, 6.673], [1.049, 0.831, 7.811], [2.969, 3.537, 14.864], [5.643, 7.14, 6.019], [7.098, 10.354, 5.744], [4.622, 2.053, 10.323], [3.931, 8.127, 10.265], [0.276, 7.023, 7.347], [9.599, 10.484, 11.171], [8.2, 2.328, 13.913], [0.237, 3.003, 9.084], [8.124, 0.929, 5.082], [10.249, 7.44, 10.777], [4.298, 8.62, 17.906], [0.623, 2.819, 22.998], [0.623, 8.074, 22.996], [5.876, 3.972, 23.419], [3.564, 11.17, 17.332], [2.448, 9.625, 17.955], [9.377, 9.224, 23.42], [9.374, 10.659, 21.892], [2.38, 4.218, 18.176], [9.443, 2.766, 19.457], [2.368, 9.222, 23.422], [7.623, 8.076, 23.001], [7.623, 1.57, 21.411], [4.122, 1.57, 21.409], [2.373, 5.408, 21.899], [5.874, 9.224, 23.428], [9.374, 6.782, 23.369], [5.899, 6.288, 19.56], [5.811, 1.833, 17.696], [2.139, 8.075, 19.214], [9.187, 9.675, 18.047], [2.977, 0.777, 14.569], [7.535, 1.751, 19.138], [9.634, 8.093, 19.224], [7.627, 4.296, 21.604], [4.123, 6.821, 21.414], [0.626, 6.813, 21.416], [3.869, 5.879, 17.61], [0.625, 4.287, 21.607], [4.123, 8.072, 23.0], [5.87, 1.532, 23.366], [2.372, 10.657, 21.891], [8.868, 3.653, 16.171], [0.623, 9.537, 21.598], [2.376, 6.78, 23.37], [5.875, 5.413, 21.895], [9.665, 8.831, 16.179], [4.149, 1.645, 19.168], [8.057, 7.969, 13.679], [5.873, 10.66, 21.896], [9.377, 5.41, 21.898], [7.786, 6.98, 19.259], [7.413, 8.578, 17.918], [2.214, 2.713, 19.492], [7.842, 4.347, 14.438], [5.868, 11.072, 19.796], [2.371, 3.969, 23.427], [9.276, 10.786, 19.761], [4.124, 4.295, 21.61], [0.592, 2.906, 17.562], [5.911, 8.098, 15.539], [4.025, 7.016, 19.191], [2.425, 5.615, 19.787], [9.372, 1.529, 23.364], [4.124, 9.544, 21.611], [0.623, 1.563, 21.412], [1.814, 8.332, 16.287], [9.357, 5.605, 19.81], [7.622, 6.822, 21.416], [0.657, 5.46, 17.862], [0.574, 1.616, 19.251], [9.374, 3.972, 23.424], [5.871, 6.782, 23.369], [4.318, 3.604, 18.923], [7.624, 2.826, 22.994], [0.634, 6.768, 19.372], [7.622, 9.544, 21.61], [2.372, 1.527, 23.363], [4.122, 2.822, 22.995], [9.355, 4.25, 18.044], [2.448, 10.739, 19.697], [0.561, 10.612, 17.74], [7.302, 4.939, 12.687], [8.233, 0.825, 17.407], [2.973, 4.964, 14.096], [6.3, 7.055, 10.192], [6.442, 5.189, 15.504], [7.223, 4.949, 10.543], [4.287, 9.893, 14.978], [9.194, 5.892, 14.588], [4.674, 4.627, 10.588], [3.816, 7.09, 15.499], [7.378, 3.675, 18.631], [10.106, 1.759, 15.722], [3.271, 3.787, 16.435], [7.791, 7.279, 15.944], [5.903, 8.849, 13.505], [8.165, 5.969, 17.62], [1.054, 10.374, 14.934], [5.679, 4.054, 17.345], [3.231, 5.855, 11.916], [5.694, 10.208, 16.717]]}, "notes_on_the_results": {"known_limit": "Where our DFT code holds a lanthanide's 4f shell in the core, it uses pslibrary's PAW files with an added f projector. That projector was set by agreement with VASP, so a repeat in VASP isn't wholly independent. "}, "run_times": ["melt and quench of 2 cells with the learned potential PET-MAD, 64 runs (164 atoms): 3,172 to 6,674 s each on 4 vCPUs (AMD EPYC, Intel Xeon).", "r²SCAN relaxation in our DFT code, 128 runs (164 atoms): 151 to 1,107 s each on 16 vCPUs (AMD EPYC, Intel Xeon).", "HSE06 single point in our DFT code, 4 runs (164 atoms): 592 to 872 s each on 16 vCPUs (AMD EPYC, Intel Xeon)."]}